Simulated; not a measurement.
{"formula": "Y2Co", "space_group": "C2/m", "property": "relaxed structure and formation energy", "method": {"name": "r²SCAN", "program": "dft", "known_error": "On magnetic metals in our tests, it missed measured formation enthalpies by 0.08 eV per atom and volumes by 2% on average. Its competing phases and elements may have used any of our builds. Put on one zero, their energies agreed within 0.13 meV per atom in nine of ten, but about one magnetic run in fifty ended in another state."}, "notes": ["A learned potential took the relaxation's first steps, and DFT finished it. No distortion of lower symmetry was looked for, except any that an order of spins or orbitals brings, so the crystal may be unstable against one.", "The hull is built from a list of measured and predicted phases of these elements, in the same method. Most of those were relaxed by a learned potential and then loosely by DFT, which in a few left the potential's cell as it was.", "In our tests the cohesive energies of 22 transition metals missed by 0.4 eV per atom on average, and a compound carries its elements' errors in proportion.", "The states at the Fermi level are averaged over about 0.1 eV.", "A label such as Y1 counts that element's sites, in the structure's order.", "The formation energy is relative to hcp Y (ferromagnetic in r²SCAN, unlike the real metal; the moments lower that metal by about 40 meV per Y atom) and ferromagnetic fcc Co (lower in r²SCAN than its usual form).", "r²SCAN puts the magnetic metals Cr, Fe and Co too low in energy beside many of their compounds, so one that has been made can seem unstable, most of all where that element is among its competing phases. In our tests, the formation energies of CoSb, Co₂P, Zr₂Co, HfCo₂, FeGe, FeSi and Cr₃Si lay about 0.1 to 0.2 eV per atom above measured ones, but those of Pt's alloys with Cr or Fe (CrPt₃, FePt, FePt₃ and Fe₃Pt) lay about as far below.", "r²SCAN can give a metal moments that are too large, or that the real one lacks, and can choose the wrong order."], "caution": "Some of these results are doubtful; see the notes after them.", "values": {"formation_energy_eV_per_atom": -0.006, "energy_above_hull_meV_per_atom": 72, "cohesive_energy_eV_per_atom": 4.33, "band_gap_eV": 0.0, "states_at_fermi_level_per_eV_per_atom": 0.72, "unenhanced_sommerfeld_coefficient_mJ_per_K2_per_mol_of_atoms": 1.69, "density_g_per_cm3": 5.15, "volume_Å3_per_atom": 25.44, "magnetic_order": "antiferromagnetic", "kind_of_order_is_decided_in_this_method": false, "net_moment_μB_per_formula_unit": 0.0, "dimensions_of_bonding": 3, "is_polar": false, "nearest_neighbours_Å": {"Y–Co": 2.81}, "neighbours": {"Y1": "4 Co (2 at 2.81 and 2 at 2.83 Å) and 5 Y (1 at 3.28, 3 at 3.53 and 1 at 3.54 Å)", "Y2": "3 Co at 2.83 Å and 5 Y (3 at 3.53 and 2 at 3.58 Å)", "Co": "7 Y (2 at 2.81 and 5 at 2.83 Å) and 1 Co at 2.92 Å"}, "lowest_mixture_of_other_formulas": [{"formula": "YCo", "space_group": "R-3m", "share_of_atoms": 0.667, "formation_energy_eV_per_atom": -0.116, "structure_is_from": "the Materials Project"}, {"formula": "Y", "share_of_atoms": 0.333}], "energy_above_that_mixture_meV_per_atom": 72}, "structure": {"cell": {"a": 13.696, "b": 3.534, "c": 6.722, "beta": 110.27}, "sites": [["Y", "4i", 0.0228, 0, 0.256], ["Y", "4i", 0.2783, 0, 0.2452], ["Co", "4i", 0.3879, 0, 0.9566]], "relaxed_in": "r²SCAN", "before_relaxation": {"source": "a calculated one from the Alexandria database", "space_group": "C2/m", "cell": {"a": 13.235, "b": 3.674, "c": 6.939, "beta": 117.01}, "sites": [["Y", "4i", 0.0156, 0, 0.2503], ["Y", "4i", 0.278, 0, 0.2381], ["Co", "4i", 0.3897, 0, 0.9446]]}}, "notes_on_the_results": {"notes": ["Another structure of this formula, one from Alexandria in space group C2/m too but with its atoms arranged differently, lies 47 meV per atom below the crystal. That structure has a formation energy of −0.052 eV per atom and 25.1 Å³ per atom, and is listed with 6 atoms in its primitive cell. On its own mesh of k-points, that structure's gap is zero in r²SCAN.", "The magnetic order is undecided, since the lowest states are too close to rank with confidence.", "Against the structure on which the magnetic orders were first compared, the lowest one's relaxation strains the crystal by up to 1.7%."]}, "run_times": {"relaxation_and_ground_state": ["The learned potential PET-OMat, first guess at the structure, which DFT may not use (6 atoms): 9 s on 4 vCPUs (AMD EPYC).", "r²SCAN single point, 12 runs (6 atoms): from 12 s (240 k-points, light settings) to 65 s (240 k-points, spin-polarised, light settings) on 4 vCPUs (Intel Xeon), summing to 7.0 min.", "r²SCAN single point, 17 runs (spin-polarised): from 7 s (12 atoms, 120 k-points, light settings) to 2.4 min (24 atoms, 192 k-points) on 16 vCPUs, summing to 11 min.", "r²SCAN relaxation, 5 runs (spin-polarised): from 18 s (6 atoms, 288 k-points, 3 steps) to 2.4 min (24 atoms, 90 k-points, 6 steps) on 16 vCPUs (Intel Xeon), summing to 5.0 min.", "r²SCAN single point (12 atoms, 120 k-points, spin-polarised, light settings): 94 s on 16 vCPUs (Intel Xeon).", "r²SCAN single point with band energies (12 atoms, 384 k-points, bands at 236 k-points, spin-polarised): 84 s on 16 vCPUs (Intel Xeon).", "Together these used 5.6 vCPU-hours."]}}